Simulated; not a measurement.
{"formula": "LaIrPtGa5", "space_group": "Imm2", "property": "Mössbauer parameters", "of": {"nucleus": "193Ir"}, "method": {"name": "r²SCAN", "program": "dft", "known_error": "These runs use's own PAW data, which differ from the ground state's."}, "notes": ["Spin–orbit coupling is left out, which can move the gradients at and beside Ir and Pt. In our tests it moved some heavy elements' by next to nothing, and Bi's in Bi₂Se₃ by over half.", "Where the asymmetry is near 1, the signs and Vzz's axis say little."], "values": {"sites": {"Ir": {"isomer_shift_mm_per_s": 0.43, "quadrupole_splitting_mm_per_s": 0.6, "Vzz_1e21_V_per_m2": 3.41, "asymmetry": 0.94, "Vzz_axis": "along a"}}}, "structure": {"cell": {"a": 4.126, "b": 7.183, "c": 10.015}, "sites": [["La", "2a", 0, 0, 0], ["Ir", "2b", 0, 0.5, 0.2344], ["Pt", "2b", 0, 0.5, 0.7584], ["Ga", "2b", 0, 0.5, 0.9972], ["Ga", "4d", 0, 0.1891, 0.6504], ["Ga", "4d", 0, 0.196, 0.3514]], "relaxed_in": "r²SCAN", "starting_structure": "a calculated one from the Open Quantum Materials Database"}, "ground_state": {"method": "r²SCAN", "program": "dft", "energy_above_hull_meV_per_atom": 51, "magnetic_order": "none"}, "notes_on_the_results": {"notes": ["The parameters are for atoms at rest. Velocities are for the γ ray of 73 keV. The splitting has the sign of eQVzz, for the ground level's tabulated quadrupole moment Q of +751 mb (Stone, IAEA, INDC(NDS)-0833, 2021).", "At Ir, a coarser mesh of k-points changes the quadrupole splitting by 0.03 mm/s.", "By Löwdin's projections in the DFT code, Ir's d orbitals hold 8.14 electrons, and dxy + dx²−y² − (dxz + dyz)/2 − dz² is −0.06, with z along the axis of Vzz. These counts move charge from anions to cations, so they compare only between sites with like neighbours, and to about 0.03 electron. A positive imbalance makes Vzz more positive, but uneven p orbitals, which aren't counted, often outweigh it.", "The isomer shift is against Ir metal, from the density at the nucleus by a straight line that is fitted to the measured shifts of 7 sites. So few sites make the known error itself unsure, and five of them are complex ions, which we calculated in salts of our own choice."]}, "run_times": {"this_property": ["r²SCAN single point with electric field gradients (8 atoms, 2,560 k-points): 2.2 min on 4 vCPUs (Intel Xeon).", "r²SCAN single point with electric field gradients on a coarser k-mesh as a check (8 atoms, 1,536 k-points): 65 s on 4 vCPUs (Intel Xeon).", "r²SCAN single point (8 atoms, 576 k-points): 66 s on 4 vCPUs (Intel Xeon).", "Together these used 18 vCPU-minutes."]}}